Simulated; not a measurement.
{"formula": "WNi12Ga3", "space_group": "P4/mmm", "property": "relaxed structure and formation energy", "method": {"name": "r²SCAN", "program": "dft", "known_error": "On magnetic metals in our tests, it missed measured formation enthalpies by 0.08 eV per atom and volumes by 2% on average. Its competing phases and elements may have used any of our builds. Put on one zero, their energies agreed within 0.13 meV per atom in nine of ten, but about one magnetic run in fifty ended in another state."}, "notes": ["A learned potential took the relaxation's first steps, and DFT finished it. No distortion of lower symmetry was looked for, except any that an order of spins or orbitals brings, so the crystal may be unstable against one.", "The values with spin–orbit coupling rest on a further run, with no atom moved and the spins started along c. All the others leave it out.", "The hull is built from a list of measured and predicted phases of these elements, in the same method. Most of those were relaxed by a learned potential and then loosely by DFT, which in a few left the potential's cell as it was.", "In our tests the cohesive energies of 22 transition metals missed by 0.4 eV per atom on average, and a compound carries its elements' errors in proportion.", "The states at the Fermi level are averaged over about 0.1 eV.", "A label such as Ni1 counts that element's sites, in the structure's order.", "The formation energy is relative to bcc W, ferromagnetic fcc Ni and α-Ga.", "Our list of phases has no other structure of this formula, so none was compared."], "caution": "Some of these results are doubtful; see the notes after them.", "values": {"formation_energy_eV_per_atom": -0.236, "energy_above_hull_meV_per_atom": 0, "cohesive_energy_eV_per_atom": 4.76, "band_gap_eV": 0.0, "states_at_fermi_level_per_eV_per_atom": 0.35, "unenhanced_sommerfeld_coefficient_mJ_per_K2_per_mol_of_atoms": 0.83, "density_g_per_cm3": 10.17, "volume_Å3_per_atom": 11.2, "magnetic_order": "ferromagnetic", "kind_of_order_is_decided_in_this_method": false, "net_moment_μB_per_formula_unit": 1.18, "formation_energy_with_spin_orbit_eV_per_atom": -0.235, "band_gap_with_spin_orbit_eV": 0.0, "states_at_fermi_level_with_spin_orbit_per_eV_per_atom": 0.36, "dimensions_of_bonding": 3, "is_polar": false, "nearest_neighbours_Å": {"Ni–Ga": 2.47, "Ni–Ni": 2.49, "W–Ni": 2.5}, "neighbours": {"W": "12 Ni (8 at 2.50 and 4 at 2.52 Å) [cuboctahedron]", "Ni1": "8 Ni at 2.50 Å and 4 W at 2.52 Å [cuboctahedron]", "Ni2 and Ni3": "8 Ni at 2.49 to 2.52 Å and 4 Ga at 2.52 Å [cuboctahedron]", "Ni4": "2 W at 2.50 Å, 8 Ni (2 at 2.50, 2 at 2.51 and 4 at 2.52 Å) and 2 Ga at 2.57 Å [cuboctahedron]", "Ni5": "4 Ga (2 at 2.47 and 2 at 2.49 Å) and 8 Ni (2 at 2.49 and 6 at 2.52 Å) [cuboctahedron]", "Ga1 and Ga2": "12 Ni at 2.47 to 2.57 Å [cuboctahedron]"}, "shortest_distances_of_other_pairs_Å": {"Ga–Ga": 3.46, "W–W": 3.56, "W–Ga": 3.61}, "lowest_mixture_of_other_formulas": [{"formula": "WNi9Ga2", "space_group": "P4/mmm", "share_of_atoms": 0.75, "formation_energy_eV_per_atom": -0.222, "structure_is_from": "Alexandria"}, {"formula": "Ni3Ga", "space_group": "Pm-3m", "share_of_atoms": 0.25, "formation_energy_eV_per_atom": -0.278, "structure_is_from": "the Materials Project"}], "energy_above_that_mixture_meV_per_atom": 0}, "structure": {"cell": {"a": 3.561, "c": 14.13}, "sites": [["W", "1a", 0, 0, 0], ["Ni", "1c", 0.5, 0.5, 0], ["Ni", "1d", 0.5, 0.5, 0.5], ["Ni", "2h", 0.5, 0.5, 0.2503], ["Ni", "4i", 0, 0.5, 0.1247], ["Ni", "4i", 0, 0.5, 0.3765], ["Ga", "1b", 0, 0, 0.5], ["Ga", "2g", 0, 0, 0.2555]], "relaxed_in": "r²SCAN", "before_relaxation": {"source": "a calculated one from the Alexandria database", "space_group": "P4/mmm", "cell": {"a": 3.603, "c": 14.308}, "sites": [["W", "1a", 0, 0, 0], ["Ni", "1c", 0.5, 0.5, 0], ["Ni", "1d", 0.5, 0.5, 0.5], ["Ni", "2h", 0.5, 0.5, 0.2499], ["Ni", "4i", 0, 0.5, 0.1243], ["Ni", "4i", 0, 0.5, 0.376], ["Ga", "1b", 0, 0, 0.5], ["Ga", "2g", 0, 0, 0.2557]]}}, "notes_on_the_results": {"notes": ["The relaxed crystal is itself among the listed phases, one from Alexandria.", "The magnetic order is undecided, since the lowest states are too close to rank with confidence. DFT often gives a metal weak moments that the real one lacks, so this one's may not be real."]}, "run_times": {"relaxation_and_ground_state": ["The learned potential PET-OMat, first guess at the structure, which DFT may not use (16 atoms): 10 s on 4 vCPUs (AMD EPYC).", "r²SCAN single point, 8 runs (16 atoms): from 14 s to 55 s (both of those: 196 k-points, spin-polarised, light settings) on 4 vCPUs, summing to 3.3 min.", "r²SCAN single point, 11 runs (spin-polarised): from 20 s (16 atoms, 196 k-points, light settings) to 3.1 min (32 atoms, 676 k-points) on 16 vCPUs, summing to 11 min.", "r²SCAN relaxation (16 atoms, 256 k-points, spin-polarised, 6 steps): 43 s on 16 vCPUs (Intel Xeon).", "r²SCAN single point, 3 runs (32 atoms, spin-polarised, light settings): from 65 s (128 k-points) to 4.2 min (100 k-points) on 16 vCPUs, summing to 8.8 min.", "r²SCAN single point with band energies (16 atoms, 1,352 k-points, bands at 141 k-points, spin-polarised): 1.8 min on 16 vCPUs (Intel Xeon).", "r²SCAN single point with density of states (16 atoms, 98 k-points, 784-point k-mesh for the density of states, spin-polarised): 14 s on 16 vCPUs (AMD EPYC).", "r²SCAN+SOC single point with density of states (16 atoms, 98 k-points, 784-point k-mesh for the density of states): 41 s on 16 vCPUs (AMD EPYC).", "Together these used 6.4 vCPU-hours."]}}